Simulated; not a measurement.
{"formula": "Rb2TiW3O12", "space_group": "C2", "property": "band gap", "method": {"name": "HSE06, without phonons or spin–orbit coupling, but for the values that name the coupling", "program": "dft"}, "notes": ["The change that spin–orbit coupling makes to the gap is from HSE06 made self-consistent with it.", "Coordinates of k are in the reciprocal axes of the conventional cell."], "values": {"band_gap_eV": 4.3, "gap_type": "indirect", "valence_top_at": "zone-boundary point k = (1, 0, −0.5)", "conduction_bottom_at": "zone-boundary point k = (1, 0, 0)", "least_direct_gap_eV": 4.34, "least_direct_gap_at": "zone-boundary point k = (1, 0, 0)", "band_gap_with_spin_orbit_eV": 4.23, "least_direct_gap_with_spin_orbit_eV": 4.31}, "structure": {"cell": {"a": 12.264, "b": 7.412, "c": 7.173, "beta": 123.64}, "sites": [["Rb", "4c", 0.136, 0, 0.377], ["Ti", "2a", 0, 0.571, 0], ["W", "2b", 0, 0.5191, 0.5], ["W", "4c", 0.2494, 0.2737, 0.0203], ["O", "4c", 0.0594, 0.5628, 0.3144], ["O", "4c", 0.1267, 0.361, 0.6862], ["O", "4c", 0.1306, 0.732, 0.6847], ["O", "4c", 0.1266, 0.3779, 0.0569], ["O", "4c", 0.1283, 0.7478, 0.0595], ["O", "4c", 0.1822, 0.0505, 0.9402]], "relaxed_in": "r²SCAN", "starting_structure": "a calculated one from the Materials Project"}, "ground_state": {"method": "r²SCAN", "program": "dft", "energy_above_hull_meV_per_atom": 0, "band_gap_eV": 3.31, "band_gap_with_spin_orbit_eV": 3.24, "magnetic_order": "none"}, "notes_on_the_results": {"on_the_method": {"known_error": "In our tests on 35 oxides of early transition metals to which it gave over 4 eV, HSE06's gap was always wider than the measured one, mostly an edge of absorption, by 1.0 eV on average."}}, "run_times": {"this_property": ["HSE06 single point with band energies, 2 runs (18 atoms): 20 s (16 k-points, bands at 2 k-points) and 44 s (3×3×3 k-mesh, bands at 5 k-points) on 16 vCPUs (Intel Xeon).", "HSE06+SOC single point with band energies (18 atoms, 16 k-points, bands at 2 k-points): 2.9 min on 16 vCPUs (Intel Xeon).", "Together these used 63 vCPU-minutes."]}}